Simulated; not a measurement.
{"formula": "Lu2SiO5", "space_group": "C2/c", "property": "large polarons", "method": {"name": "r²SCAN, by Fröhlich's model and Feynman's solution of it, from the band masses, the Born charges and the vibrations at Γ", "program": "dft", "known_error": "In our tests on six simple semiconductors and halides, the electrons' coupling lay within 20% of the value that follows from measurements in five (listed by Devreese, arXiv:cond-mat/0004497) and was half of it in CuCl (whose measured phonon we took from memory), and holes, edges of d or f bands and compounds of Pb, Bi or Po weren't tested."}, "notes": ["r²SCAN puts lutetium's filled 4f level too high, which may make the holes too heavy. In our tests on 66 wide-gap oxides of Lu, their conductivity mass in r²SCAN was typically 1.5 times that on HSE06's bands, and in 20 it was over twice that.", "Masses are in electron masses, at the polar phonons' energy from each band edge, and α is the Fröhlich coupling. The model leaves out short-range forces, which can trap a carrier whatever its α.", "The remaining notes are on the crystal's structure and ground state.", "The gap in r²SCAN is typically 20 to 30% too narrow, by our tests."], "values": {"electron_frohlich_coupling": 2.14, "electron_polaron_binding_meV": 140, "electron_polaron_mass_m_e": 0.72, "hole_frohlich_coupling": null, "hole_polaron_binding_meV": null, "hole_polaron_mass_m_e": null, "mean_longitudinal_polar_phonon_meV": 64}, "structure": {"cell": {"a": 14.257, "b": 6.641, "c": 10.224, "beta": 122.17}, "sites": [["Lu", "8f", 0.0371, 0.2438, 0.4674], ["Lu", "8f", 0.1408, 0.1225, 0.8371], ["Si", "8f", 0.1823, 0.4077, 0.3067], ["O", "8f", 0.0178, 0.0969, 0.8977], ["O", "8f", 0.0888, 0.4919, 0.1368], ["O", "8f", 0.1203, 0.2108, 0.3249], ["O", "8f", 0.2018, 0.15, 0.6769], ["O", "8f", 0.202, 0.4282, 0.9367]], "relaxed_in": "r²SCAN", "starting_structure": "a measured one from the Crystallography Open Database"}, "ground_state": {"method": "r²SCAN", "program": "dft", "energy_above_hull_meV_per_atom": 0, "magnetic_order": "none"}, "notes_on_the_results": {"notes": ["ε∞ is 3.36 and ε₀ is 10.8, and 1/ε∞ − 1/ε₀, as a mean over directions, is 0.205. The longitudinal polar modes that screen most lie between 32 and 127 meV. One mean stands for them only roughly.", "Electrons, at Γ: the conductivity mass is 0.47, and α uses ⟨√m⟩² = 0.47. Summed over the polar modes, α is 2.14, and with a mean phonon of 64 meV the length √(ħ/2mω) is 11.2 Å. The polaron is bound by 140 meV, and its mass is 0.72.", "Holes, at Γ: the conductivity mass is 2.9, and α uses ⟨√m⟩² = 6.0. Summed over the polar modes, α is 7.60, and with a mean phonon of 64 meV the length √(ħ/2mω) is 3.2 Å. The polaron is bound by 576 meV, and its mass is 2100. With the band's anisotropy, the coupling is taken to add to the polaron's mass as α = 14.61 would in a round band. By direction and band, the masses run from about 0.84 to 35 or more, so one mass stands for them only roughly. The polaron's binding and mass are unsure, since so strongly coupled a carrier may well trap itself and hop, which a large polaron's model doesn't describe. None of these numbers for the holes counts as a value, since in r²SCAN another valley, or a flat stretch of the band, lies within 0.05 eV of their edge, and the model leaves that out.", "The remaining notes are on the crystal's structure and ground state.", "An estimate puts this formula's other structure higher. It rests on a stored DFT result in the DFT code's r²SCAN."]}, "run_times": {"this_property": ["r²SCAN DFPT Γ-point phonons, permittivity and Born charges with their ground state (32 atoms, 30 k-points): 32 min on 16 vCPUs (AMD EPYC).", "r²SCAN single point with band energies, 4 runs (32 atoms, 30 k-points): from 8 s (bands at 5 k-points) to 56 s (bands at 105 k-points) on 16 vCPUs, summing to 1.7 min.", "Together these used 9.0 vCPU-hours."]}}